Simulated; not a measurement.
{"formula": "La2Rh3Si5", "space_group": "Ibam", "property": "Bader charges", "method": {"name": "r²SCAN, with Bader's analysis of the density", "program": "our DFT code", "known_error": "In our tests on over 100 crystals, our DFT code's and VASP's mean charges of an element differed by 0.01 e in the median, and by about 0.3 e at most, in perchlorates, where our DFT code's match a calculation with all the electrons."}, "notes": ["Sites are numbered by element in the order of the structure's list, and are given only where an element's atoms differ by 0.05 e or more.", "A Bader charge is not an oxidation state: in a salt it's usually smaller, and in an alloy it also counts how the atoms share the space.", "Our own script averages the atoms' charges, and gives any maximum of the density on a bond between two like atoms of a non-metal or metalloid to those atoms.", "Electrons between the atoms, as in an electride, count as an atom's unless the density has a maximum there."], "values": {"mean_charges_e": {"La": 1.53, "Rh": -1.11, "Si": 0.05}, "charges_of_unlike_sites_e": {"Rh1": -0.9, "Rh2": -1.21, "Si1": 0.23, "Si2": 0.03, "Si3": -0.01}, "mean_basin_volumes_Å3": {"La": 19.8, "Rh": 19.7, "Si": 15.3}}, "structure": {"cell": {"a": 10.027, "b": 11.903, "c": 5.866}, "sites": [["La", "8j", 0.2327, 0.3697, 0], ["Rh", "4a", 0, 0, 0.25], ["Rh", "8j", 0.1101, 0.6384, 0], ["Si", "4b", 0.5, 0, 0.25], ["Si", "8g", 0, 0.2261, 0.25], ["Si", "8j", 0.1492, 0.1075, 0]], "relaxed_in": "r²SCAN", "starting_structure": "a calculated one from the Materials Project"}, "ground_state": {"method": "r²SCAN", "program": "our DFT code", "energy_above_hull_meV_per_atom": 0, "magnetic_order": "none"}, "run_times": {"this_property": ["Our DFT code, r²SCAN single point with Bader charges (20 atoms, 288 k-points): 20 s on 16 vCPUs (AMD EPYC)."]}}